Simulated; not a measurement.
{"material": "Pt₃Te₄ on Ge(111)", "family": "metallic compounds on silicon and germanium", "design": {"semiconductor": "Ge", "face": "(111)", "contact": "Pt3Te4"}, "name": "Pt₃Te₄ on Ge(111)", "semiconductor": "Ge", "semiconductor_face": "(111)", "contact": "Pt3Te4", "contact_structure": "relaxed from COD 8104024", "contact_space_group": "R-3m", "spin": "none, so any magnetic order is left out", "terminating_element": null, "segregated_element": null, "method": "Periodic cells of alternating semiconductor and contact, each with two interfaces and its own orientation of the contact, which takes the strain. The learned potential PET-MAD chose each cell's endings and arrangement. Our DFT code then relaxed all but the semiconductor's middle in r²SCAN (PAW, 480 eV). A barrier joins r²SCAN's Fermi level to the bulk's HSE06 band edges through the electrostatic potential in that middle, with spin–orbit coupling in the valence edge. It and the interface energy are means of the cell's two interfaces. The interface energy is against the bulk semiconductor and the strained contact, whose strain energy is the learned potential's, at the chemical potentials given, which are in the middle of any range that is left free, and against the pure element for any added atoms. That with no reservoir has each cell at the potentials that favour it least, of those that the two crystals allow. A relaxation has settled once its forces are under 0.12 eV/Å and the next step promises under 0.03 eV, or once they are under 0.35 eV/Å and two steps have gained under 0.03 eV.", "check_against_measurements": {"summary": "This method failed its comparison with measurements on such contacts. Against published barriers of 12 compound contacts on Si and Ge, half of them sputtered nitrides and most with one reading, it was 0.30 eV off (root mean square). The difference between two contacts was 0.36 eV off, which is worse than the 0.26 eV of predicting none, and had the right sign in only 7 of 18 pairs that differ by 0.2 eV or more. Three of the nitrides, including the worst miss, had an amorphous layer at the interface, which the calculation lacks, but it fails without them too. SiGe and interface energies are unchecked. So these values are this method's, and aren't known to be a real contact's.", "properties": {}}, "known_limit": "In the comparison with measurements, six of the seven contacts on Ge whose electron barriers were calculated under 0.35 eV measure 0.49 to 0.60 eV. So a low calculated electron barrier on Ge, or a high one for holes, is probably not a real contact's.", "notes": ["every interface is clean and at 0 K; the search lets the outer 3 to 4 Å of each crystal mix, which for a reactive metal can take up most or all of the contact, as that may be only 11 Å thick", "the search is short and can miss the lowest arrangement, and the barriers have no image lowering or band bending", "the k-mesh is shifted to leave out the zone's centre, so states at a band's very edge aren't sampled; a negative barrier means that the Fermi level lies in the band, and its size is rough", "VASP supplied the band edges' small steps from the k-mesh to the true extrema, and the spin–orbit shift"], "caution": "Some of these results are doubtful; see the notes after them.", "electron_barrier_eV": 0.77, "hole_barrier_eV": -0.12, "hse06_band_gap_eV": 0.65, "interface_energy_J_per_m2": -0.09, "interface_energy_with_no_reservoir_J_per_m2": -0.09, "values_are": "means over the cells", "cells_without_a_result": 0, "barrier_standard_error_eV": 0.1, "barrier_standard_error_is": "from the 0.14 eV by which such a contact's cells usually scatter", "chemical_potentials_against_the_elements_eV": {"Ge": 0.0, "Pt": -0.49, "Te": -0.36}, "cells": [{"contact_face": "(0001)", "contact_strains_percent": [0.1, 0.1], "area_angstrom2": 41.8, "formula": "Ge42Pt18Te24", "electron_barrier_eV": 0.77, "hole_barrier_eV": -0.11, "interface_energy_J_per_m2": -0.09, "k_mesh": [4, 4, 1], "largest_force_eV_per_angstrom": 0.031, "relaxation_settled": true, "thickest_mixed_layer_angstrom": 0.0, "contact_atoms": 42, "contact_atoms_over_3.6_angstrom_from_the_semiconductors": 30, "structure_from_the_learned_potential": {"lattice_angstrom": [[0.0, 6.951, 0.0], [-6.02, -3.476, 0.0], [2.014, 3.493, 47.845]], "species": ["Te", "Te", "Te", "Pt", "Pt", "Pt", "Ge", "Ge", "Ge", "Ge", "Ge", "Ge", "Ge", "Ge", "Ge", "Ge", "Ge", "Ge", "Ge", "Ge", "Ge", "Ge", "Ge", "Ge", "Ge", "Ge", "Ge", "Ge", "Ge", "Ge", "Ge", "Ge", "Ge", "Ge", "Ge", "Ge", "Ge", "Ge", "Ge", "Ge", "Ge", "Ge", "Ge", "Ge", "Ge", "Ge", "Ge", "Ge", "Pt", "Pt", "Pt", "Te", "Te", "Te", "Te", "Te", "Te", "Pt", "Pt", "Pt", "Te", "Te", "Te", "Te", "Te", "Te", "Pt", "Pt", "Pt", "Pt", "Pt", "Pt", "Te", "Te", "Te", "Te", "Te", "Te", "Pt", "Pt", "Pt", "Te", "Te", "Te"], "cartesian_positions_angstrom": [[-2.002, 1.169, -13.478], [-6.015, 1.17, -13.478], [-4.009, 4.645, -13.478], [-2.003, 5.804, -12.086], [-6.016, -1.147, -12.086], [-4.01, 2.329, -12.086], [-4.01, 0.009, -11.08], [-2.003, 3.485, -11.08], [-6.016, 3.485, -11.08], [-4.008, 0.003, -8.617], [-6.014, 3.476, -8.618], [-2.003, 3.477, -8.618], [-2.001, 1.16, -7.79], [-4.01, 4.637, -7.79], [-6.017, 1.159, -7.789], [-2.007, 1.158, -5.325], [-4.013, -2.317, -5.325], [0.0, 4.634, -5.325], [0.0, 2.317, -4.506], [-2.007, 5.793, -4.506], [-4.013, 2.317, -4.506], [0.0, 2.317, -2.048], [-2.007, -1.158, -2.048], [-4.013, 2.317, -2.048], [-4.013, 0.0, -1.229], [0.0, 6.951, -1.229], [-2.007, 3.476, -1.229], [-4.013, 0.0, 1.229], [0.0, 0.0, 1.229], [-2.007, 3.476, 1.229], [-2.007, 1.158, 2.048], [-4.013, 4.634, 2.048], [0.0, 4.634, 2.048], [-2.007, 1.158, 4.506], [-4.013, -2.317, 4.506], [0.0, 4.634, 4.506], [0.0, 2.317, 5.325], [-2.007, 5.793, 5.325], [-4.013, 2.317, 5.325], [-2.01, 5.791, 7.79], [-4.016, 2.316, 7.79], [-6.023, -1.16, 7.79], [-4.017, -0.002, 8.616], [-6.024, 3.474, 8.616], [-2.01, 3.474, 8.616], [-6.028, -3.471, 11.08], [-2.014, 3.48, 11.08], [-4.021, 0.005, 11.081], [-4.025, -2.311, 12.092], [-2.018, 1.164, 12.092], [-0.011, 4.64, 12.092], [-2.018, -1.154, 13.484], [-4.025, 2.322, 13.484], [-0.012, 2.322, 13.484], [-6.025, -3.473, 16.308], [-2.011, 3.478, 16.308], [-4.018, 0.002, 16.308], [-2.013, 1.161, 17.704], [-4.02, -2.314, 17.704], [-0.006, 4.637, 17.704], [-4.02, 2.32, 19.092], [-0.006, 2.32, 19.092], [-2.013, -1.156, 19.092], [-6.014, -3.462, 21.973], [-2.0, 3.489, 21.973], [-4.007, 0.013, 21.973], [-2.001, 1.171, 23.191], [-4.008, -2.305, 23.191], [-6.015, 1.171, 23.191], [-4.009, 2.327, 24.66], [-6.016, -1.148, 24.66], [-2.003, -1.148, 24.66], [-6.016, -3.465, 25.883], [-2.002, 3.487, 25.883], [-4.009, 0.011, 25.883], [-1.999, 1.174, 28.757], [-4.005, -2.302, 28.757], [-6.012, 1.174, 28.757], [-4.006, 2.332, 30.14], [0.007, 2.332, 30.14], [-2.0, -1.143, 30.14], [0.007, 0.015, 31.538], [-2.0, 3.491, 31.538], [-4.006, 0.015, 31.538]]}, "structure_relaxed_in_r2scan": {"lattice_angstrom": [[0.0, 6.951, 0.0], [-6.02, -3.476, 0.0], [1.842, 3.589, 47.797]], "species": ["Te", "Te", "Te", "Pt", "Pt", "Pt", "Ge", "Ge", "Ge", "Ge", "Ge", "Ge", "Ge", "Ge", "Ge", "Ge", "Ge", "Ge", "Ge", "Ge", "Ge", "Ge", "Ge", "Ge", "Ge", "Ge", "Ge", "Ge", "Ge", "Ge", "Ge", "Ge", "Ge", "Ge", "Ge", "Ge", "Ge", "Ge", "Ge", "Ge", "Ge", "Ge", "Ge", "Ge", "Ge", "Ge", "Ge", "Ge", "Pt", "Pt", "Pt", "Te", "Te", "Te", "Te", "Te", "Te", "Pt", "Pt", "Pt", "Te", "Te", "Te", "Te", "Te", "Te", "Pt", "Pt", "Pt", "Pt", "Pt", "Pt", "Te", "Te", "Te", "Te", "Te", "Te", "Pt", "Pt", "Pt", "Te", "Te", "Te"], "cartesian_positions_angstrom": [[-1.978, 1.15, -13.512], [-5.991, 1.15, -13.512], [-3.984, 4.625, -13.512], [-1.988, 5.79, -12.125], [-6.002, -1.162, -12.125], [-3.995, 2.314, -12.125], [-4.005, 0.002, -11.069], [-1.998, 3.478, -11.069], [-6.012, 3.478, -11.069], [-4.05, 0.024, -8.592], [-6.056, 3.5, -8.592], [-2.043, 3.5, -8.592], [-2.035, 1.178, -7.796], [-4.042, 4.653, -7.796], [-6.048, 1.178, -7.796], [-2.007, 1.158, -5.325], [-4.013, -2.317, -5.325], [0.0, 4.634, -5.325], [0.0, 2.317, -4.506], [-2.007, 5.793, -4.506], [-4.013, 2.317, -4.506], [0.0, 2.317, -2.048], [-2.007, -1.158, -2.048], [-4.013, 2.317, -2.048], [-4.013, 0.0, -1.229], [0.0, 6.951, -1.229], [-2.007, 3.476, -1.229], [-4.013, 0.0, 1.229], [0.0, 0.0, 1.229], [-2.007, 3.476, 1.229], [-2.007, 1.158, 2.048], [-4.013, 4.634, 2.048], [0.0, 4.634, 2.048], [-2.007, 1.158, 4.506], [-4.013, -2.317, 4.506], [0.0, 4.634, 4.506], [0.0, 2.317, 5.325], [-2.007, 5.793, 5.325], [-4.013, 2.317, 5.325], [-1.972, 5.772, 7.798], [-3.979, 2.296, 7.798], [-5.986, -1.18, 7.798], [-3.971, -0.026, 8.596], [-5.977, 3.449, 8.596], [-1.964, 3.449, 8.596], [-6.004, -3.484, 11.076], [-1.99, 3.467, 11.076], [-3.997, -0.008, 11.076], [-4.006, -2.321, 12.132], [-2.0, 1.155, 12.132], [0.007, 4.631, 12.132], [-2.008, -1.157, 13.522], [-4.015, 2.318, 13.522], [-0.002, 2.318, 13.522], [-6.03, -3.468, 16.316], [-2.016, 3.483, 16.316], [-4.023, 0.008, 16.316], [-2.017, 1.166, 17.694], [-4.023, -2.309, 17.694], [-0.01, 4.642, 17.694], [-4.016, 2.321, 19.075], [-0.003, 2.321, 19.075], [-2.01, -1.155, 19.075], [-6.045, -3.447, 21.962], [-2.032, 3.504, 21.962], [-4.039, 0.028, 21.962], [-2.034, 1.188, 23.18], [-4.04, -2.288, 23.18], [-6.047, 1.188, 23.18], [-3.986, 2.315, 24.666], [-5.993, -1.161, 24.666], [-1.98, -1.161, 24.666], [-5.994, -3.476, 25.885], [-1.981, 3.475, 25.885], [-3.988, -0.001, 25.885], [-2.032, 1.191, 28.759], [-4.039, -2.284, 28.759], [-6.045, 1.191, 28.759], [-4.031, 2.345, 30.139], [-0.018, 2.345, 30.139], [-2.024, -1.13, 30.139], [-0.02, 0.029, 31.515], [-2.026, 3.505, 31.515], [-4.033, 0.029, 31.516]]}}, {"contact_face": "(0001)", "contact_strains_percent": [0.1, 0.1], "area_angstrom2": 41.8, "formula": "Ge42Pt18Te24", "electron_barrier_eV": 0.77, "hole_barrier_eV": -0.12, "interface_energy_J_per_m2": -0.09, "k_mesh": [4, 4, 1], "largest_force_eV_per_angstrom": 0.042, "relaxation_settled": true, "thickest_mixed_layer_angstrom": 0.0, "contact_atoms": 42, "contact_atoms_over_3.6_angstrom_from_the_semiconductors": 30, "structure_from_the_learned_potential": {"lattice_angstrom": [[0.0, 6.951, 0.0], [-6.02, -3.476, 0.0], [2.013, 3.462, 47.928]], "species": ["Te", "Te", "Te", "Pt", "Pt", "Pt", "Ge", "Ge", "Ge", "Ge", "Ge", "Ge", "Ge", "Ge", "Ge", "Ge", "Ge", "Ge", "Ge", "Ge", "Ge", "Ge", "Ge", "Ge", "Ge", "Ge", "Ge", "Ge", "Ge", "Ge", "Ge", "Ge", "Ge", "Ge", "Ge", "Ge", "Ge", "Ge", "Ge", "Ge", "Ge", "Ge", "Ge", "Ge", "Ge", "Ge", "Ge", "Ge", "Pt", "Pt", "Pt", "Te", "Te", "Te", "Te", "Te", "Te", "Pt", "Pt", "Pt", "Te", "Te", "Te", "Te", "Te", "Te", "Pt", "Pt", "Pt", "Pt", "Pt", "Pt", "Te", "Te", "Te", "Te", "Te", "Te", "Pt", "Pt", "Pt", "Te", "Te", "Te"], "cartesian_positions_angstrom": [[-6.016, -1.136, -13.54], [-2.003, 5.815, -13.54], [-4.009, 2.339, -13.539], [-4.008, 4.656, -12.155], [-2.001, 1.181, -12.155], [-6.014, 1.181, -12.155], [-2.0, 3.496, -11.131], [-4.006, 0.02, -11.13], [-6.013, 3.496, -11.131], [-4.007, -0.001, -8.64], [-1.999, 3.476, -8.64], [-6.015, 3.476, -8.64], [-2.002, 1.159, -7.792], [-4.008, 4.633, -7.792], [-6.014, 1.16, -7.792], [-2.007, 1.158, -5.325], [-4.013, -2.317, -5.325], [0.0, 4.634, -5.325], [0.0, 2.317, -4.506], [-2.007, 5.793, -4.506], [-4.013, 2.317, -4.506], [0.0, 2.317, -2.048], [-2.007, -1.158, -2.048], [-4.013, 2.317, -2.048], [-4.013, 0.0, -1.229], [0.0, 6.951, -1.229], [-2.007, 3.476, -1.229], [-4.013, 0.0, 1.229], [0.0, 0.0, 1.229], [-2.007, 3.476, 1.229], [-2.007, 1.158, 2.048], [-4.013, 4.634, 2.048], [0.0, 4.634, 2.048], [-2.007, 1.158, 4.506], [-4.013, -2.317, 4.506], [0.0, 4.634, 4.506], [0.0, 2.317, 5.325], [-2.007, 5.793, 5.325], [-4.013, 2.317, 5.325], [-6.024, -1.159, 7.792], [-4.017, 2.318, 7.792], [-2.011, 5.794, 7.792], [-2.011, 3.476, 8.638], [-4.019, 0.001, 8.638], [-6.025, 3.476, 8.638], [-2.011, 3.471, 11.128], [-6.025, 3.471, 11.128], [-4.018, -0.005, 11.128], [-2.012, 5.788, 12.155], [-6.025, -1.164, 12.155], [-4.019, 2.312, 12.155], [-4.019, 4.631, 13.54], [-6.026, 1.155, 13.54], [-2.013, 1.155, 13.54], [-2.008, 3.466, 16.35], [-6.021, 3.466, 16.35], [-4.015, -0.009, 16.349], [-4.015, 2.308, 17.745], [-2.008, 5.783, 17.745], [-6.021, -1.168, 17.745], [-6.022, 1.15, 19.132], [-4.016, 4.626, 19.132], [-2.009, 1.15, 19.132], [-1.997, 3.47, 22.009], [-6.01, 3.47, 22.009], [-4.003, -0.006, 22.009], [-4.004, 2.311, 23.227], [-1.997, 5.786, 23.227], [-6.011, -1.165, 23.227], [-6.009, 1.152, 24.696], [-4.002, 4.628, 24.696], [-1.996, 1.152, 24.696], [-1.994, 3.471, 25.92], [-6.007, 3.471, 25.92], [-4.001, -0.004, 25.92], [-4.002, 2.314, 28.795], [-1.995, 5.789, 28.795], [-6.009, -1.162, 28.795], [-6.008, 1.154, 30.177], [-4.001, 4.63, 30.178], [-1.995, 1.154, 30.177], [-1.995, 3.472, 31.576], [-6.008, 3.472, 31.576], [-4.002, -0.004, 31.576]]}, "structure_relaxed_in_r2scan": {"lattice_angstrom": [[0.0, 6.951, 0.0], [-6.02, -3.476, 0.0], [2.195, 3.357, 47.871]], "species": ["Te", "Te", "Te", "Pt", "Pt", "Pt", "Ge", "Ge", "Ge", "Ge", "Ge", "Ge", "Ge", "Ge", "Ge", "Ge", "Ge", "Ge", "Ge", "Ge", "Ge", "Ge", "Ge", "Ge", "Ge", "Ge", "Ge", "Ge", "Ge", "Ge", "Ge", "Ge", "Ge", "Ge", "Ge", "Ge", "Ge", "Ge", "Ge", "Ge", "Ge", "Ge", "Ge", "Ge", "Ge", "Ge", "Ge", "Ge", "Pt", "Pt", "Pt", "Te", "Te", "Te", "Te", "Te", "Te", "Pt", "Pt", "Pt", "Te", "Te", "Te", "Te", "Te", "Te", "Pt", "Pt", "Pt", "Pt", "Pt", "Pt", "Te", "Te", "Te", "Te", "Te", "Te", "Pt", "Pt", "Pt", "Te", "Te", "Te"], "cartesian_positions_angstrom": [[-6.058, -1.122, -13.535], [-2.045, 5.83, -13.535], [-4.052, 2.354, -13.535], [-4.043, 4.666, -12.159], [-2.036, 1.19, -12.159], [-6.05, 1.19, -12.159], [-2.029, 3.502, -11.087], [-4.036, 0.027, -11.087], [-6.042, 3.502, -11.087], [-4.002, 0.0, -8.602], [-1.995, 3.476, -8.601], [-6.008, 3.476, -8.601], [-1.998, 1.16, -7.792], [-4.005, 4.635, -7.792], [-6.011, 1.16, -7.792], [-2.007, 1.158, -5.325], [-4.013, -2.317, -5.325], [0.0, 4.634, -5.325], [0.0, 2.317, -4.506], [-2.007, 5.793, -4.506], [-4.013, 2.317, -4.506], [0.0, 2.317, -2.048], [-2.007, -1.158, -2.048], [-4.013, 2.317, -2.048], [-4.013, 0.0, -1.229], [0.0, 6.951, -1.229], [-2.007, 3.476, -1.229], [-4.013, 0.0, 1.229], [0.0, 0.0, 1.229], [-2.007, 3.476, 1.229], [-2.007, 1.158, 2.048], [-4.013, 4.634, 2.048], [0.0, 4.634, 2.048], [-2.007, 1.158, 4.506], [-4.013, -2.317, 4.506], [0.0, 4.634, 4.506], [0.0, 2.317, 5.325], [-2.007, 5.793, 5.325], [-4.013, 2.317, 5.325], [-6.034, -1.154, 7.794], [-4.027, 2.322, 7.794], [-2.021, 5.798, 7.794], [-2.025, 3.482, 8.604], [-4.031, 0.007, 8.604], [-6.038, 3.483, 8.604], [-2.01, 3.474, 11.091], [-6.023, 3.474, 11.091], [-4.017, -0.001, 11.091], [-2.004, 5.788, 12.164], [-6.017, -1.164, 12.164], [-4.011, 2.312, 12.164], [-4.003, 4.625, 13.544], [-6.01, 1.149, 13.544], [-1.997, 1.149, 13.544], [-2.0, 3.464, 16.349], [-6.013, 3.464, 16.349], [-4.006, -0.012, 16.349], [-4.004, 2.304, 17.728], [-1.998, 5.78, 17.728], [-6.011, -1.172, 17.728], [-6.018, 1.15, 19.109], [-4.011, 4.625, 19.109], [-2.004, 1.15, 19.109], [-1.969, 3.454, 21.997], [-5.982, 3.454, 21.997], [-3.976, -0.022, 21.997], [-3.973, 2.294, 23.216], [-1.967, 5.77, 23.216], [-5.98, -1.182, 23.216], [-6.033, 1.166, 24.701], [-4.027, 4.642, 24.701], [-2.02, 1.166, 24.701], [-2.018, 3.483, 25.92], [-6.031, 3.483, 25.92], [-4.024, 0.007, 25.92], [-3.974, 2.296, 28.8], [-1.967, 5.771, 28.8], [-5.98, -1.18, 28.8], [-5.988, 1.141, 30.179], [-3.981, 4.617, 30.179], [-1.975, 1.141, 30.179], [-1.971, 3.456, 31.557], [-5.985, 3.456, 31.557], [-3.978, -0.019, 31.557]]}}], "notes_on_the_results": {"notes": ["at hole barriers under 0.02 eV the Fermi level is inside r²SCAN's own valence band, whose holes may hold the barrier up", "a negative interface energy may mean that the two crystals gain by reacting, or may come from where a free chemical potential was put in its range. The barrier is that of the arrangements found, and another search could give a different one"]}, "run_times": ["structure search with the learned potential PET-MAD, 3 runs (84 to 197 atoms): 341 to 749 s each on 16 vCPUs (AMD EPYC, Intel Xeon).", "r²SCAN relaxation in our DFT code, 2 runs (84 atoms): 79 to 147 s each on 16 vCPUs (AMD EPYC).", "r²SCAN single point in our DFT code (84 atoms): 355 s on 16 vCPUs (Intel Xeon).", "r²SCAN single point in our DFT code (84 atoms): 219 s on 16 vCPUs (AMD EPYC)."]}